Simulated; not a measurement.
{"formula": "La2As", "space_group": "I4/mmm", "property": "relaxed structure and formation energy", "method": {"name": "r²SCAN+rVV10", "program": "dft", "known_error": "On compounds with a large volume per atom in our tests, it missed measured formation enthalpies by 0.06 eV per atom and volumes by 1.7% on average. Its competing phases and elements may have used any of our builds. Put on one zero, their energies agreed within 0.13 meV per atom in nine of ten, but about one magnetic run in fifty ended in another state."}, "notes": ["A learned potential took the relaxation's first steps, and DFT finished it. No distortion of lower symmetry was looked for, except any that an order of spins or orbitals brings, so the crystal may be unstable against one.", "The hull is built from a list of measured and predicted phases of these elements, in the same method. Most of those were relaxed by a learned potential and then loosely by DFT, which in a few left the potential's cell as it was.", "The states at the Fermi level are averaged over about 0.1 eV.", "A label such as La1 counts that element's sites, in the structure's order.", "The formation energy is relative to double hcp La and grey As.", "Our list of phases has no other structure of this formula, so none was compared."], "caution": "Some of these results are doubtful; see the notes after them.", "structure": {"cell": {"a": 4.41, "c": 17.6}, "sites": [["La", "4c", 0, 0.5, 0], ["La", "4e", 0, 0, 0.182], ["As", "4e", 0, 0, 0.3642]], "relaxed_in": "r²SCAN+rVV10", "before_relaxation": {"source": "a calculated one from the Alexandria database", "space_group": "I4/mmm", "cell": {"a": 4.45, "c": 17.455}, "sites": [["La", "4c", 0, 0.5, 0], ["La", "4e", 0, 0, 0.1806], ["As", "4e", 0, 0, 0.3629]]}}, "values": {"formation_energy_eV_per_atom": -1.185, "energy_above_hull_meV_per_atom": 38, "cohesive_energy_eV_per_atom": 5.03, "band_gap_eV": 0.0, "states_at_fermi_level_per_eV_per_atom": 0.78, "unenhanced_sommerfeld_coefficient_mJ_per_K2_per_mol_of_atoms": 1.83, "density_g_per_cm3": 6.84, "volume_Å3_per_atom": 28.52, "magnetic_order": "ferromagnetic", "kind_of_order_is_decided_in_this_method": false, "net_moment_μB_per_formula_unit": 0.74, "dimensions_of_bonding": 3, "is_polar": false, "nearest_neighbours_Å": {"La–La": 3.12, "La–As": 3.21}, "neighbours": {"La1": "8 La (4 at 3.12 and 4 at 3.89 Å) and 4 As at 3.25 Å", "La2": "5 As (1 at 3.21 and 4 at 3.22 Å) and 8 La (4 at 3.89 and 4 at 3.93 Å)", "As": "9 La (1 at 3.21, 4 at 3.22 and 4 at 3.25 Å)"}, "lowest_mixture_of_other_formulas": [{"formula": "LaAs", "space_group": "Fm-3m", "share_of_atoms": 0.667, "formation_energy_eV_per_atom": -1.834, "structure_is_from": "the Materials Project"}, {"formula": "La", "share_of_atoms": 0.333}], "energy_above_that_mixture_meV_per_atom": 38}, "notes_on_the_results": {"notes": ["Through its 4 As, La1 shares edges with 10 La, and corners with 12 La (La–As–La 131 to 137°). Through its 5 As, La2 shares edges with 12 La, and corners with 16 La (La–As–La 131 to 151°).", "The magnetic order is undecided, since the lowest states are too close to rank with confidence. DFT often gives a metal weak moments that the real one lacks, so this one's may not be real."]}, "run_times": {"relaxation_and_ground_state": ["The learned potential PET-MAD, first guess at the structure, which DFT may not use (6 atoms): 17 s on 4 vCPUs (AMD EPYC).", "r²SCAN+rVV10 single point, 8 runs: from 10 s (6 atoms, 243 k-points, light settings) to 62 s (6 atoms, 243 k-points, spin-polarised, light settings) on 4 vCPUs (Intel Xeon), summing to 4.3 min.", "r²SCAN+rVV10 single point, 5 runs (12 atoms, spin-polarised): from 11 s (100 k-points, light settings) to 22 s (256 k-points) on 16 vCPUs (Intel Xeon), summing to 75 s.", "r²SCAN+rVV10 relaxation (6 atoms, 243 k-points, spin-polarised, 5 steps): 17 s on 16 vCPUs (Intel Xeon).", "r²SCAN+rVV10 single point with band energies (6 atoms, 512 k-points, bands at 127 k-points, spin-polarised): 23 s on 16 vCPUs (Intel Xeon).", "Together these used 49 vCPU-minutes."]}}